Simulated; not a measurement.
{"property": "cleavage", "host": "TaN", "host_structure": "rock-salt", "plane": "(1 1 0)", "series": ["The cleavage of rock-salt TaN", "The cleavage of rock-salt crystals on (1 1 0)"], "definition": "The work of separation is the energy to part the crystal at a cut, per unit area, and so is the sum of the two new faces' energies. The rigid one moves the two sides apart with no atom relaxed, and the traction is its slope with the opening. The rigid values are those of the cut that is given, which of those that were tried is the weakest rigidly, without spin. The relaxed ones are those of the slab's own cut, which relaxes lower, and to which any reconstruction, or start that names no cut, belongs. The lowest work also counts any wider cell that was searched. Griffith's toughness is the stress intensity at which a sharp mode-I crack on this plane releases the lowest work, by anisotropic elasticity in plane strain. It is given as a range over the directions of the crack's front. It leaves out lattice trapping and plastic flow, so a ductile metal's real toughness is far higher. The z axis is the plane's normal, so a slab's upper face is (1 1 0).", "method": "r²SCAN in VASP 6.6.1 (a patched build), on 20 atoms that are 15.5 Å thick, in a cell of 3.11 × 4.40 Å, with about 12.5 Å of vacuum once they're apart. The learned potential PET-MAD ranked 2 cuts of the plane's own cell, and searched the lowest for other forms, in 92 relaxations from shakes and bursts of heat. It searched 3 doubled cells likewise, for reconstructions and stepped cuts, in 1144 more. r²SCAN then relaxed the starts that are listed, and every value and structure here is DFT's. No atom was added or removed, and a reconstruction of a longer period would be missed. Forms in which N or O pairs as in a molecule were left out, where there was any other. Proposed forms in which a layer peels off were left out, since in a metastable crystal they begin another phase. So were clean faces on which the search's heat or hard shakes had put an atom on another element's site, or sunk one metal below another, which takes diffusion. The slab's middle, with 6 of its atoms, was held as in the crystal. The rest was relaxed on 64 k-points, and the energy is on 162 k-points, with Methfessel–Paxton smearing of 0.2 eV and, where its faces differ, a dipole correction. A relaxation had that only if the slab has a gap and its two vacuum levels differ by over 1 eV. The closed cell has the same points in the plane, and its cut was opened by lengthening its third vector, with fewer points along that as it opens, which can move the curve's tail by up to 3% of the work. All values are from plane waves to 600 eV and the PAW datasets Ta_sv_GW and N_GW_new. Stresses were corrected for the basis's Pulay stress. Moments, parallel on each face, were tried on any d elements among the atoms that lose bonds, and then also on any C or N that loses about three or more. A magnetic state is given if it's over 4 meV lower, so where moments are just setting in, a traction can be too high by a few per cent of the peak. PBEsol, RPBE and r²SCAN+rVV10 repeated the key energies, and the traction at r²SCAN's peak, as single points on its structures, strained to their own lattices, but for r²SCAN+rVV10, which is on r²SCAN's. The other functionals had the starting moments of r²SCAN's magnetic states, and tried no others. Bader's charges are from critic2. Neighbours are listed out to 2.68 Å, or to 1.22 times the nearest one's distance if that is more, and gaps are those on the k-mesh. There is no spin–orbit coupling, zero-point motion or temperature.", "known_errors": "The main method missed its check against published measurements, most of them taken from abstracts or at second hand: Griffith's toughness was off by 64% (1.3 MPa√m) at the median of 12 measured planes of metallic crystals, and too low in 9, as plastic flow adds to the real one, and the order was right in 60% of the pairs whose measurements differ by over 30%. The plane of lowest toughness was one that is seen to cleave most readily in 36 of 47 crystals. In a sample of planes, a finer k-mesh or a thicker slab moved the work by under 1%, but by 3% where a face reconstructs deeply. Single points in a second code, our DFT code, on the same structures gave most works within 2%, and all within about 4%. With dispersion a slab still attracts its images: twice the vacuum raised such functionals' works by up to 0.013 J/m², which is 3% of a layered crystal's. A harder search of the wider cells was then added wherever a wider form competes, except in metallic elements, but such a plane may have a still lower one. The traction is that of the cut of the lowest rigid work, and on the learned potential another cut's peak is over 10% lower in 4% of planes.", "doubts": ["Some of these results are doubtful; see the notes after them."], "rigid_work_of_separation_J_per_m2": {"r2SCAN": 4.92, "PBEsol": 5.41, "RPBE": 4.09, "r2SCAN+rVV10": 5.66}, "agreement_on_the_lowest_work": "The methods span 2.56 J/m², or 106% of their mean size.", "peak_traction_GPa": {"r2SCAN": 38.2, "PBEsol": 40.5, "RPBE": 33.1, "r2SCAN+rVV10": 40.3}, "agreement_on_the_traction": "The methods span 7.4 GPa, or 19% of their mean size.", "opening_at_the_peak_r2SCAN_ang": 0.49, "cut": {"bonds_broken_in_the_cell": "4 Ta–N of 2.20 Å", "outermost_atoms": "1 Ta + 1 N on both faces", "gap_between_its_atomic_planes_ang": 1.55, "bonds_broken_per_nm2": 29.3, "rigid_work_per_broken_bond_r2SCAN_eV": 1.05}, "perfect_crystal_r2SCAN": {"space_group": "Fm-3m (225)", "conventional_cell_to_which_the_indices_refer": {"a_ang": 4.396}, "atoms": [{"element": "Ta", "neighbours_ang": "6 N at 2.198", "bader_charge_e": 1.91}, {"element": "N", "neighbours_ang": "6 Ta at 2.198", "bader_charge_e": -1.91}]}, "rigid_opening_r2SCAN": {"columns": ["opening_ang", "energy_J_per_m2", "traction_GPa", "largest_moment_muB"], "rows": ["0 | 0.0 | -0.01 | –", "0.15 | 0.191 | 23.0 | –", "0.3 | 0.635 | 34.5 | –", "0.45 | 1.187 | 38.1 | –", "0.49 | 1.339 | 38.2 | –", "0.6 | 1.756 | 37.3 | –", "0.8 | 2.455 | 31.9 | –", "1.05 | 3.137 | 22.5 | –", "1.4 | 3.731 | 12.5 | –", "1.9 | 4.2 | 7.35 | –", "2.6 | 4.6 | 4.52 | –", "3.6 | 4.847 | 1.17 | 0.34", "apart | 4.919 | – | 0.39"]}, "starts_on_the_coarser_mesh_r2SCAN": [{"start": "the rigid cut", "cut": {"bonds_broken_in_the_cell": "4 Ta–N of 2.20 Å", "outermost_atoms": "1 Ta + 1 N on both faces", "gap_between_its_atomic_planes_ang": 1.55}, "work_J_per_m2": 4.47}, {"start": "the rigid cut", "work_J_per_m2": 3.64}, {"start": "the potential's lowest", "cut": {"bonds_broken_in_the_cell": "4 Ta–N of 2.20 Å", "outermost_atoms": "1 Ta + 1 N on both faces", "gap_between_its_atomic_planes_ang": 1.55}, "work_J_per_m2": 3.87}, {"start": "the potential's lowest", "work_J_per_m2": 2.22, "ended": "as the one given"}, {"start": "a shake of the best", "work_J_per_m2": 2.22}, {"start": "the potential's lowest", "cells": 2, "work_J_per_m2": 1.91, "ended": "as the one given"}, {"start": "the potential's lowest", "cells": 2, "cut": "another, which is stepped", "work_J_per_m2": 2.45}, {"start": "the potential's lowest", "cells": 2, "cut": "another, which is stepped", "work_J_per_m2": 2.27}], "relaxed_slab_r2SCAN": {"its_own_cut": {"bonds_broken_in_the_cell": "6 Ta–N of 2.20 Å", "outermost_atoms": "1 N on the upper face and 1 Ta on the lower", "shape": "it shares one atomic plane's atoms between the sides"}, "work_function_eV": {"upper_face": 6.64, "lower_face": 3.67}, "outermost_atoms_of_the_upper_face": [{"element": "N", "depth_ang": 0.0, "moved_outwards_ang": -0.15, "moved_sideways_ang": 0.1, "neighbours_ang": "2 Ta at 1.878", "bader_charge_e": -1.26}, {"element": "Ta", "depth_ang": 1.05, "moved_outwards_ang": 0.35, "moved_sideways_ang": 0.09, "neighbours_ang": "2 N at 1.878, 1 N at 2.249, 1 N at 2.306, 2 N at 2.445", "bader_charge_e": 2.48}, {"element": "N", "depth_ang": 1.65, "moved_outwards_ang": -0.25, "moved_sideways_ang": 0.12, "neighbours_ang": "2 Ta at 2.073, 1 Ta at 2.249, 1 Ta at 2.306", "bader_charge_e": -1.6}], "outermost_atoms_of_the_lower_face": [{"element": "N", "depth_ang": 0.0, "moved_outwards_ang": 1.37, "moved_sideways_ang": 2.55, "neighbours_ang": "2 Ta at 2.076, 1 Ta at 2.191, 1 Ta at 2.213", "bader_charge_e": -1.64}, {"element": "Ta", "depth_ang": 0.13, "moved_outwards_ang": -0.31, "moved_sideways_ang": 0.19, "neighbours_ang": "1 N at 2.191, 1 N at 2.213, 1 Ta at 2.681", "bader_charge_e": 0.76}, {"element": "Ta", "depth_ang": 1.38, "moved_outwards_ang": 0.0, "moved_sideways_ang": 0.2, "neighbours_ang": "2 N at 2.076, 2 N at 2.254", "bader_charge_e": 1.4}], "structure": {"cell_ang": [[3.108, 0.0, 0.0], [0.0, 4.396, 0.0], [0.0, 0.0, 28.0]], "atoms_ang": ["Ta 1.549 2.005 6.562", "N -1.558 -0.181 6.430", "Ta 3.105 4.202 7.806", "N 1.553 -0.185 9.439", "Ta 4.661 6.407 9.243", "N 3.108 1.914 10.873", "Ta 6.217 8.519 10.986", "N 4.663 4.396 12.467", "Ta 7.771 10.990 12.467", "N 6.217 6.594 14.021", "Ta 9.325 13.188 14.021", "N 7.771 8.792 15.575", "Ta 10.879 15.386 15.575", "N 9.326 11.322 17.063", "Ta 12.433 17.879 17.116", "N 10.879 13.282 18.696", "Ta 13.989 19.837 18.617", "N 12.434 15.504 19.987", "Ta 15.543 22.068 20.583", "N 13.989 17.681 21.638"]}}, "slab_in_the_wider_cell_r2SCAN": {"cell": "3.11 × 8.79 Å", "sort": "a reconstruction of the same cut", "work_function_eV": {"upper_face": 5.38, "lower_face": 3.81}, "outermost_atoms_of_the_upper_face": [{"element": "N", "depth_ang": 0.0, "neighbours_ang": "2 Ta at 1.888", "bader_charge_e": -1.36}, {"element": "Ta", "depth_ang": 0.99, "neighbours_ang": "2 N at 1.888, 1 N at 1.998, 1 N at 2.037", "bader_charge_e": 2.32}, {"element": "N", "depth_ang": 1.52, "neighbours_ang": "2 Ta at 1.942, 1 Ta at 2.037", "bader_charge_e": -1.55}, {"element": "N", "depth_ang": 2.4, "neighbours_ang": "1 Ta at 1.931, 2 Ta at 2.086, 1 N at 2.622", "bader_charge_e": -1.58}], "outermost_atoms_of_the_lower_face": [{"element": "N", "depth_ang": 0.0, "neighbours_ang": "2 Ta at 1.970, 1 Ta at 2.040", "bader_charge_e": -1.51}, {"element": "N", "depth_ang": 0.34, "neighbours_ang": "1 Ta at 1.992, 1 Ta at 2.074, 2 Ta at 2.168", "bader_charge_e": -1.62}, {"element": "Ta", "depth_ang": 0.4, "neighbours_ang": "2 N at 1.970, 1 N at 2.074", "bader_charge_e": 1.45}, {"element": "Ta", "depth_ang": 0.5, "neighbours_ang": "1 N at 1.992, 1 Ta at 2.674", "bader_charge_e": 0.48}, {"element": "Ta", "depth_ang": 1.7, "neighbours_ang": "1 N at 2.040, 2 N at 2.261", "bader_charge_e": 1.0}], "structure": {"cell_ang": [[3.108, 0.0, 0.0], [0.0, 8.792, 0.0], [0.0, 0.0, 28.0]], "atoms_ang": ["Ta 1.555 2.216 6.573", "N 0.001 -1.375 6.078", "Ta 3.109 4.195 7.933", "N 1.555 -0.163 9.422", "Ta 4.663 6.422 9.252", "N 3.109 1.908 10.883", "Ta 6.218 8.515 10.985", "N 4.663 4.396 12.467", "Ta 7.772 10.990 12.467", "N 6.218 6.594 14.021", "Ta 9.326 13.188 14.021", "N 7.772 8.792 15.575", "Ta 10.880 15.386 15.575", "N 9.326 10.962 17.170", "Ta 12.434 17.420 17.133", "N 10.880 13.117 18.466", "Ta 13.988 19.788 18.816", "N 12.434 17.289 21.382", "Ta 15.543 22.329 19.852", "N 13.988 19.675 22.901", "Ta 1.555 6.276 6.480", "N -1.553 4.202 6.422", "Ta 3.109 8.537 7.783", "N 1.555 4.229 9.496", "Ta 4.663 10.815 9.240", "N 3.109 6.305 10.878", "Ta 6.218 12.911 11.005", "N 4.663 8.792 12.467", "Ta 7.772 15.386 12.467", "N 6.218 10.990 14.021", "Ta 9.326 17.584 14.021", "N 7.772 13.188 15.575", "Ta 10.880 19.782 15.575", "N 9.326 15.415 17.130", "Ta 12.434 22.209 17.081", "N 10.880 17.626 18.588", "Ta 13.988 25.486 20.382", "N 12.434 20.322 20.224", "Ta 15.543 28.048 21.914", "N 13.988 23.559 20.503"]}}, "notes_on_the_results": {"doubts": ["From either of two starts, a single point for PBEsol's value kept under half the moments of the state that it repeats, so it may be another magnetic state's.", "In r²SCAN this structure is unstable, or nearly so, even with no load: its lowest phonon is 9.84i THz at q = (1, 0, 0), and its stiffness's least eigenvalue 45 GPa. So the values are those of a crystal that may distort only as far as its cell and symmetry allow.", "The narrow slab's relaxation reaches its held middle, whose bonds changed by up to 2.1% and whose forces reach 0.8 eV/Å. So a thicker slab may give a lower work.", "r²SCAN gave the host's atoms at the faces moments of up to 0.39 μB, though the crystal isn't a magnet. It tends to overstate metals' magnetism.", "Even in the plane's own cell, the clean faces are a reconstruction that the search found, and which may need heat to form. Relaxed as they were cut, their work without spin is 1.42 J/m², or 64%, higher.", "The wider slab's relaxation reaches its held middle, whose bonds changed by up to 2.1% and whose forces reach 1.1 eV/Å. So a thicker slab may give a lower work.", "Atoms over 2 Å below the wider slab's faces moved by up to 2.1 Å, which in a metastable crystal may begin another phase. Part of the gain would then be the crystal's, and grow with the slab's thickness."]}, "run_times": ["r²SCAN relaxation of the crystal, in VASP (2 atoms): 257 s on 16 vCPUs (AMD EPYC).", "a search of cuts and their faces on the learned potential PET-MAD (20 atoms): 143 s on 16 vCPUs (Intel Xeon).", "r²SCAN relaxation of a slab, in VASP, 4 runs (20 atoms): 1,070 to 3,314 s each on 16 vCPUs (AMD EPYC).", "r²SCAN trial of moments, in VASP, 2 runs (20 atoms): 1,696 to 2,066 s each on 16 vCPUs (AMD EPYC, Intel Xeon).", "r²SCAN relaxation of a slab, from a shake, in VASP (20 atoms): 4,436 s on 16 vCPUs (AMD EPYC).", "r²SCAN single point of a slab, in VASP, 4 runs (20 atoms): 537 to 3,211 s each on 16 vCPUs (AMD EPYC).", "r²SCAN single point of the closed cell, in VASP (20 atoms): 544 s on 16 vCPUs (AMD EPYC).", "r²SCAN single point of a partly opened cut, in VASP, 11 runs (20 atoms): 547 to 5,857 s each on 16 vCPUs (AMD EPYC, Intel Xeon).", "PBEsol relaxation of the crystal, in VASP (2 atoms): 36 s on 16 vCPUs (AMD EPYC).", "PBEsol single point of the closed cell, in VASP (20 atoms): 460 s on 16 vCPUs (Intel Xeon).", "PBEsol single point of a slab, in VASP, 3 runs (20 atoms): 947 to 2,192 s each on 16 vCPUs (AMD EPYC).", "PBEsol single point of a partly opened cut, in VASP (20 atoms): 372 s on 16 vCPUs (AMD EPYC).", "RPBE relaxation of the crystal, in VASP (2 atoms): 27 s on 16 vCPUs (AMD EPYC).", "RPBE single point of the closed cell, in VASP (20 atoms): 210 s on 16 vCPUs (Intel Xeon).", "RPBE single point of a slab, in VASP, 2 runs (20 atoms): 1,039 to 1,206 s each on 16 vCPUs (AMD EPYC).", "RPBE single point of a partly opened cut, in VASP (20 atoms): 498 s on 16 vCPUs (Intel Xeon).", "r²SCAN+rVV10 single point of the closed cell, in VASP (20 atoms): 568 s on 16 vCPUs (Intel Xeon).", "r²SCAN+rVV10 single point of a slab, in VASP, 2 runs (20 atoms): 1,497 to 2,962 s each on 16 vCPUs (AMD EPYC, Intel Xeon).", "r²SCAN+rVV10 single point of a partly opened cut, in VASP (20 atoms): 694 s on 16 vCPUs (AMD EPYC).", "a search of faces in a wider cell on the learned potential PET-MAD, 6 runs (40 atoms): 380 to 1,208 s each on 16 vCPUs (AMD EPYC).", "r²SCAN relaxation of a slab, in VASP, 5 runs (40 atoms): 2,617 to 6,335 s each on 32 vCPUs (AMD EPYC, Intel Xeon).", "r²SCAN trial of moments, in VASP, 2 runs (40 atoms): 2,128 to 4,177 s each on 32 vCPUs (AMD EPYC, Intel Xeon).", "r²SCAN single point of a slab, in VASP, 2 runs (40 atoms): 2,773 to 2,989 s each on 32 vCPUs (AMD EPYC, Intel Xeon).", "PBEsol single point of a slab, in VASP, 2 runs (40 atoms): 1,374 to 1,769 s each on 32 vCPUs (AMD EPYC, Intel Xeon).", "RPBE single point of a slab, in VASP, 2 runs (40 atoms): 1,535 to 2,226 s each on 32 vCPUs (AMD EPYC, Intel Xeon).", "r²SCAN+rVV10 single point of a slab, in VASP, 2 runs (40 atoms): 3,183 to 3,946 s each on 32 vCPUs (AMD EPYC).", "r²SCAN phonons and stiffness of the unstrained crystal, in VASP (32 atoms): 1,301 s on 32 vCPUs (AMD EPYC)."]}